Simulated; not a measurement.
{"formula": "Pa2Se4Cl", "space_group": "Ima2", "property": "magnetic ground state among collinear orders", "method": {"name": "r²SCAN+rVV10", "program": "dft", "known_error": "On compounds of Ce, Yb and the actinides in our tests, it told rightly whether a magnet has a net moment or is an antiferromagnet in 29 of 41, and gave moments to 30 of 43 that have no magnetic order. Its competing phases and elements may have used any of our builds. Put on one zero, their energies agreed within 0.13 meV per atom in nine of ten, but about one magnetic run in fifty ended in another state."}, "notes": ["The moments are spins alone, and a site's is that within a sphere whose radius is about 0.4 of its atom's shortest bond.", "A label such as Pa1 counts that element's sites, in the structure's order.", "The values with spin–orbit coupling rest on a further run, with no atom moved and the spins started along c. All the others leave it out.", "The polarisation is averaged over about 0.1 eV.", "Few compounds of Pa have been made, so a missing competing phase is likelier than usual.", "A partly filled 5f shell has several states in r²SCAN, and a calculation can end in one that is up to 0.1 eV per atom above the lowest, with another gap and another ranking of the magnetic orders.", "The moments on protactinium are the spins alone, without the orbital moment, which opposes the spin and is usually as large or larger. The real moments on protactinium, and their order, may be quite different, or they may vanish.", "r²SCAN+rVV10 can give a metal moments that are too large, or that the real one lacks, and can choose the wrong order."], "caution": "Some of these results are doubtful; see the notes after them.", "structure": {"cell": {"a": 7.756, "b": 14.035, "c": 7.198}, "sites": [["Pa", "4a", 0, 0, 0], ["Pa", "4b", 0.25, 0.1972, 0.4105], ["Se", "4b", 0.25, 0.0024, 0.2945], ["Se", "4b", 0.25, 0.1091, 0.7684], ["Se", "8c", 0.0042, 0.2023, 0.131], ["Cl", "4b", 0.25, 0.6071, 0.3149]], "relaxed_in": "r²SCAN+rVV10", "starting_structure": "a calculated one from the Alexandria database"}, "values": {"magnetic_order": "ferromagnetic", "kind_of_order_is_decided_in_this_method": false, "net_moment_μB_per_formula_unit": 1.0, "magnetisation_T": 0.059, "site_moments_μB": {"Pa1": 0.77, "Pa2": 0.14, "Se1": -0.03}, "spin_polarisation_at_fermi_level_percent": 100, "whole_band_gap_of_the_insulating_spin_eV": 1.26, "with_spin_orbit": {"sizes_of_spin_moments_μB": {"Pa": {"from": 0.1, "to": 0.67}}, "net_spin_moment_μB_per_formula_unit": 0.86}, "without_it_on_the_same_k_points": {"sizes_of_spin_moments_μB": {"Pa": {"from": 0.14, "to": 0.77}}, "net_spin_moment_μB_per_formula_unit": 1.0}, "list_of_orders": [{"order": "parallel spins", "energy_meV_per_magnetic_atom": 0}, {"order": "spins opposed in none of the Pa1–Pa1 pairs at 3.88 Å, none at 7.20 Å and all at 7.89 Å", "energy_meV_per_magnetic_atom": 2.5}, {"order": "spins opposed in none of the Pa1–Pa1 pairs at 3.88 Å, all at 7.20 Å and half at 7.89 Å", "energy_meV_per_magnetic_atom": 3.1}, {"order": "spins opposed in half of the Pa1–Pa1 pairs at 3.88 Å, none at 7.20 Å and half at 7.89 Å", "energy_meV_per_magnetic_atom": 33}, {"order": "spins opposed in all of the Pa1–Pa1 pairs at 3.88 Å, none at 7.20 Å and all at 7.89 Å", "energy_meV_per_magnetic_atom": 49}]}, "ground_state": {"method": "r²SCAN+rVV10", "program": "dft", "energy_above_hull_meV_per_atom": 39}, "notes_on_the_results": {"notes": ["By their coarse meshes of k-points, the list's energies can be several meV off.", "The magnetic order is undecided, since the lowest states are too close to rank with confidence. One of them has opposed spins and no net moment, and the values are for another.", "This is the lowest state found from ten collinear starts. The list's distances and energies, per magnetic atom, are from rougher runs with fewer k-points, on the structure relaxed from parallel spins. With the full k-points, and relaxed only where that promised a gain, the best other state lies 2.4 meV per magnetic atom higher. The list leaves out further states, from +35 up. The atoms that count as magnetic here are half of the Pa.", "It is a half-metal, with its gap in the minority spin. r²SCAN puts the filled 5f levels of protactinium too high and the empty ones too low, which can close a gap, and then makes its magnetic order and spin polarisation unreliable.", "Spin–orbit coupling takes the ground state's density of states at the Fermi level from 0.25 to 0.48 per eV per atom."]}}